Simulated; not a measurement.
{"formula": "KMg2MoF8", "space_group": "C2/m", "property": "band gap", "method": {"name": "HSE06, without phonons or spin–orbit coupling", "program": "dft", "known_error": "In our one test on a magnet of a 4d or 5d metal HSE06's gap was about 2 eV wider than the measured one, and in 44 magnetic insulators of 3d metals it missed by 0.7 eV on average."}, "notes": ["The least direct gap is taken within one spin.", "Excitations within a partly filled d shell can absorb light far below this gap.", "An atomic sphere holds only a third to three quarters of a 4d or 5d ion's spin.", "Coordinates of k are in the reciprocal axes of the conventional cell.", "The remaining notes are on the crystal's structure and ground state.", "The gap in r²SCAN+U may be too narrow, but a U on Mo or W can also open a gap in a crystal that is really a metal.", "r²SCAN+U can choose the wrong magnetic order, or give one to a crystal that really has none."], "caution": "The crystal's structure or ground state is in some doubt; see the notes after the results.", "values": {"band_gap_eV": 4.42, "gap_type": "between opposite spins", "valence_top_at": "zone-boundary point k = (1, 0, −0.5)", "conduction_bottom_at": "Γ", "least_direct_gap_eV": 4.66, "least_direct_gap_at": "Γ", "sizes_of_the_largest_moments_within_atomic_spheres_μB": {"Mo": 1.75}}, "structure": {"cell": {"a": 7.679, "b": 6.544, "c": 7.083, "beta": 102.08}, "sites": [["K", "2a", 0, 0, 0], ["Mg", "4i", 0.4637, 0, 0.7779], ["Mo", "2c", 0, 0, 0.5], ["F", "4i", 0.2732, 0, 0.5481], ["F", "4i", 0.338, 0, -0.0107], ["F", "8j", 0.0213, 0.2258, 0.7098]], "relaxed_in": "r²SCAN+U (U = 2.7 eV on Mo)", "starting_structure": "a calculated one from the Alexandria database"}, "ground_state": {"method": "r²SCAN+U", "program": "dft", "energy_above_hull_meV_per_atom": 91, "band_gap_eV": 4.55, "magnetic_order": "ferromagnetic", "kind_of_order_is_decided_in_this_method": false}, "notes_on_the_results": {"notes": ["The valence top is in the majority spin, and the conduction bottom in the other.", "The remaining notes are on the crystal's structure and ground state.", "The magnetic order is undecided, since the lowest states are too close to rank with confidence.", "The gap depends on the order: in r²SCAN+U and on the same k-points, another state, with opposed spins and no net moment, has a gap that is 0.07 eV wider."]}, "run_times": {"this_property": ["HSE06 single point with band energies (12 atoms, 30 k-points, bands at 4 k-points, spin-polarised): 22 s on 16 vCPUs (Intel Xeon).", "PBEsol+U single point (12 atoms, 16 k-points, spin-polarised): 3 s on 4 vCPUs (AMD EPYC).", "HSE06 single point (12 atoms, 30 k-points, spin-polarised): 30 s on 16 vCPUs (Intel Xeon).", "Together these used 14 vCPU-minutes."]}}